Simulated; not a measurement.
{"formula": "InNF", "space_group": "C2/m", "property": "dielectric response", "method": {"name": "r²SCAN perturbation theory for the field, and r²SCAN+rVV10 finite displacements for the vibrations, at 0 K", "program": "dft", "known_error": "In our tests against measurements, in r²SCAN, electronic permittivities of main-group and closed-shell compounds were typically 4% too high (65 crystals)."}, "notes": ["The indices and the reflectance, at normal incidence, hold well below the gap and above the vibrations, and the polarisability is by Clausius and Mossotti's relation. A single permittivity is a mean over directions, and the single index and the reflectance follow from the mean electronic permittivity. The principal indices are listed lowest first, and the birefringence is their spread.", "Tensors have x along a and y in the plane of a and b, and a Born tensor is that of the atom at its site's listed position, with a row for each direction of the field.", "The listed frequencies are harmonic, at Γ and transverse, with each degenerate set given once, and a negative one is imaginary. Stability away from Γ wasn't calculated.", "The remaining notes are on the crystal's structure and ground state.", "The gap in r²SCAN+rVV10 is typically 20 to 30% too narrow, by our tests."], "caution": "Some of these results are doubtful; see the notes after them.", "structure": {"cell": {"a": 5.282, "b": 4.841, "c": 9.997, "beta": 102.45}, "sites": [["In", "4i", 0.1299, 0, 0.3362], ["N", "4g", 0, 0.3869, 0], ["F", "4i", 0.2563, 0, 0.5692]], "relaxed_in": "r²SCAN+rVV10", "starting_structure": "a calculated one from the Alexandria database"}, "values": {"static_permittivity": null, "electronic_permittivity": 3.99, "ionic_permittivity": null, "refractive_index": 2.0, "principal_refractive_indices": [1.701, 2.123, 2.135], "birefringence": 0.433, "reflectance_below_the_gap": 0.111, "electronic_polarisability_Å3_per_formula_unit": 7.43, "static_permittivity_tensor": null, "electronic_permittivity_tensor": [[4.51, 0, 0.01], [0, 4.56, 0], [0.01, 0, 2.89]], "born_charges_e": [{"site": "In", "mean": 1.7, "tensor": [[1.68, 0, -0.18], [0, 1.9, 0], [-0.13, 0, 1.52]]}, {"site": "N", "mean": -0.03, "tensor": [[-0.02, 0, 0], [0, -0.01, 0], [0, 0, -0.07]]}, {"site": "F", "mean": -1.67, "tensor": [[-1.66, 0, 0.18], [0, -1.89, 0], [0.13, 0, -1.45]]}], "infrared_active_frequencies_cm-1": [-36, 30, 41, 69, 113, 340], "permittivity_that_each_adds": null, "other_optical_frequencies_cm-1": [12, 43, 56, 141, 181, 183, 188, 264, 2388], "highest_polar_longitudinal_frequency_cm-1": 390}, "ground_state": {"method": "r²SCAN+rVV10", "program": "dft", "energy_above_hull_meV_per_atom": 143, "magnetic_order": "none"}, "notes_on_the_results": {"notes": ["Light that passes straight through the layers has indices of 2.123 and 2.135, which differ by 0.012.", "The static permittivity is too unsure to count as a result. A vibration at Γ is imaginary, at 37i cm⁻¹, so in r²SCAN+rVV10 the crystal would distort, unless zero-point motion or heat holds it. The ions' response holds only at a minimum. Moving the atoms along the vibration at 37i cm⁻¹ would lower the space group to C2. From the electrons and the real vibrations alone, the static permittivity would be 4.56 along b, and from 3.88 to 15.0 in the plane of a and c, with a mean of 7.82. That leaves out a polar vibration that came out imaginary or at zero, so a real crystal's value may be far higher for a field along that vibration's dipole.", "The lowest optical vibration's kinetic energy is 86% F and 14% In, and the highest one's 100% N.", "The structure's symmetry forbids piezoelectricity."]}, "run_times": {"this_property": ["r²SCAN+rVV10 finite-difference Γ-point phonons with their ground state (6 atoms, 120 k-points): 15 s on 16 vCPUs (AMD EPYC).", "r²SCAN DFPT permittivity and Born charges with their ground state (6 atoms, 120 k-points, further k-points of its own for the field's response): 12 s on 16 vCPUs (AMD EPYC).", "Together these used 7.2 vCPU-minutes."]}}